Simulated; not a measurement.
{"formula": "Ag4SiO4", "space_group": "P4_2/n", "property": "phonon spectrum", "method": {"name": "harmonic phonons by finite displacements in r²SCAN", "program": "The DFT code for the forces and phonopy 4.13 for the interpolation, with our own scripts for the force constants and sums", "known_error": "In our tests of r²SCAN on insulators without moments, the highest optical frequency at Γ, without any longitudinal shift, was typically 1.3% from the measured one (91 crystals) and the entropy at 298 K 1.2% (62), with nine in ten within about 6 and 4%, but one soft polar mode was 30% too low."}, "notes": ["The force constants are from frozen waves at 9 distinct wavevectors, on a superlattice that is at least 14 Å across.", "The LO–TO splitting is from Born charges and ε∞ found by perturbation theory with r²SCAN.", "The optical frequencies at Γ are without the shift of the longitudinal modes.", "The sums over the modes are given whether or not the crystal survives to each temperature, and leave out anharmonicity and thermal expansion.", "An instability between the calculated wavevectors could be missed, as could a weak one to a uniform strain.", "The Debye temperature is that of a Debye spectrum with the same mean frequency, and can lie far from the usual one, which rests on the sound waves.", "The dispersion's lines are in the reciprocal axes of the conventional cell, and run from Γ up to the wave that doubles the primitive cell. A point with * is interpolated, which is least sure for the lowest branches, and can make a real mode imaginary. At ζ = 0 the longitudinal modes have their shift for that direction.", "The remaining notes are on the crystal's structure and ground state.", "r²SCAN puts Cu's and Ag's filled d levels too high, so such a compound's gap is typically 0.8 to 1.5 eV too narrow, and can close."], "values": {"has_imaginary_modes": false, "highest_frequency_cm-1": 920, "optical_frequencies_at_gamma_cm-1": [45, 53, 53, 63, 63, 67, 68, 70, 72, 72, 72, 79, 79, 79, 85, 87, 88, 88, 99, 129, 147, 175, 241, 250, 250, 252, 252, 279, 293, 340, 340, 348, 348, 435, 447, 459, 484, 496, 496, 504, 512, 517, 517, 829, 834, 862, 867, 867, 868, 885, 885], "highest_longitudinal_frequency_at_gamma_cm-1": 920, "frequencies_at_zone_boundary_cm-1": {"X": [31, 31, 42, 42, 48, 48, 60, 60, 67, 67, 68, 68, 70, 70, 76, 76, 81, 81, 93, 93, 121, 121, 127, 127, 192, 192, 248, 248, 263, 263, 284, 284, 348, 348, 361, 361, 449, 449, 459, 459, 493, 493, 510, 510, 526, 526, 831, 831, 860, 860, 877, 877, 908, 908], "Z": [31, 31, 49, 49, 51, 51, 64, 64, 68, 68, 68, 68, 72, 72, 75, 75, 80, 80, 89, 89, 120, 120, 129, 129, 208, 208, 239, 239, 247, 247, 309, 309, 344, 344, 355, 355, 415, 415, 469, 469, 504, 504, 507, 507, 528, 528, 830, 830, 861, 861, 877, 877, 882, 882], "M": [33, 33, 43, 43, 45, 45, 51, 51, 65, 65, 69, 69, 69, 69, 75, 75, 80, 80, 93, 93, 103, 103, 132, 132, 211, 211, 251, 251, 284, 284, 284, 284, 336, 336, 352, 352, 435, 435, 475, 475, 501, 501, 509, 509, 519, 519, 831, 831, 856, 856, 878, 878, 919, 919], "R": [41, 41, 45, 45, 50, 50, 60, 60, 63, 63, 67, 67, 71, 71, 75, 75, 82, 82, 87, 87, 113, 113, 121, 121, 231, 231, 246, 246, 248, 248, 299, 299, 334, 334, 346, 346, 444, 444, 452, 452, 501, 501, 508, 508, 531, 531, 828, 828, 866, 866, 872, 872, 886, 886], "A": [42, 46, 46, 47, 47, 49, 55, 58, 68, 69, 71, 71, 73, 73, 73, 76, 88, 88, 89, 92, 92, 94, 144, 150, 209, 226, 226, 233, 233, 252, 276, 325, 354, 354, 355, 355, 426, 430, 440, 469, 505, 505, 510, 510, 528, 528, 820, 836, 855, 866, 878, 878, 889, 889]}, "dispersion_cm-1": {"(ζ, 0, 0)": {"ζ = 0": [0, 0, 0, 45, 53, 54, 63, 63, 67, 68, 70, 71, 71, 72, 79, 79, 85, 85, 87, 88, 88, 99, 129, 147, 175, 241, 250, 250, 252, 270, 279, 293, 340, 340, 348, 351, 435, 447, 459, 484, 496, 504, 512, 513, 517, 517, 829, 834, 862, 867, 868, 885, 885, 920], "ζ = 1/4*": [18, 19, 39, 44, 51, 52, 53, 65, 68, 68, 69, 69, 72, 72, 74, 77, 81, 82, 88, 94, 100, 108, 128, 147, 174, 219, 245, 256, 262, 267, 275, 290, 344, 348, 350, 357, 439, 450, 457, 474, 496, 501, 503, 515, 520, 524, 829, 833, 860, 864, 871, 882, 894, 917], "ζ = 1/2": [31, 31, 42, 42, 48, 48, 60, 60, 67, 67, 68, 68, 70, 70, 76, 76, 81, 81, 93, 93, 121, 121, 127, 127, 192, 192, 248, 248, 263, 263, 284, 284, 348, 348, 361, 361, 449, 449, 459, 459, 493, 493, 510, 510, 526, 526, 831, 831, 860, 860, 877, 877, 908, 908]}, "(ζ, ζ, 0)": {"ζ = 0": [0, 0, 0, 45, 53, 54, 63, 63, 67, 68, 70, 71, 71, 72, 79, 79, 85, 85, 87, 88, 88, 99, 129, 147, 175, 241, 250, 250, 252, 270, 279, 293, 340, 340, 348, 351, 435, 447, 459, 484, 496, 504, 512, 513, 517, 517, 829, 834, 862, 867, 868, 885, 885, 920], "ζ = 1/4*": [17, 26, 44, 48, 49, 55, 59, 59, 61, 67, 68, 69, 69, 71, 75, 76, 80, 82, 89, 91, 106, 109, 126, 143, 186, 211, 253, 260, 264, 267, 276, 289, 337, 348, 355, 358, 437, 451, 458, 471, 497, 500, 511, 512, 516, 526, 830, 832, 858, 861, 873, 881, 901, 918], "ζ = 1/2": [33, 33, 43, 43, 45, 45, 51, 51, 65, 65, 69, 69, 69, 69, 75, 75, 80, 80, 93, 93, 103, 103, 132, 132, 211, 211, 251, 251, 284, 284, 284, 284, 336, 336, 352, 352, 435, 435, 475, 475, 501, 501, 509, 509, 519, 519, 831, 831, 856, 856, 878, 878, 919, 919]}, "(0, 0, ζ)": {"ζ = 0": [0, 0, 0, 45, 53, 53, 63, 63, 67, 68, 70, 71, 71, 73, 79, 79, 79, 87, 88, 88, 91, 99, 129, 147, 175, 250, 250, 252, 252, 261, 279, 293, 340, 340, 348, 348, 437, 447, 459, 484, 496, 496, 504, 517, 517, 530, 829, 834, 867, 867, 868, 885, 885, 886], "ζ = 1/4": [24, 24, 45, 46, 51, 51, 65, 65, 66, 66, 69, 69, 69, 76, 76, 76, 80, 82, 88, 88, 98, 110, 124, 148, 200, 221, 221, 258, 258, 258, 293, 302, 340, 340, 353, 353, 425, 429, 466, 478, 499, 499, 513, 513, 517, 530, 829, 833, 864, 864, 871, 883, 883, 884], "ζ = 1/2": [31, 31, 49, 49, 51, 51, 64, 64, 68, 68, 68, 68, 72, 72, 75, 75, 80, 80, 89, 89, 120, 120, 129, 129, 208, 208, 239, 239, 247, 247, 309, 309, 344, 344, 355, 355, 415, 415, 469, 469, 504, 504, 507, 507, 528, 528, 830, 830, 861, 861, 877, 877, 882, 882]}}, "density_of_states": {"bin_width_cm-1": 50, "percent_of_modes": [9, 29, 7, 1, 6, 7, 5, 3, 4, 5, 10, 0, 0, 0, 0, 0, 4, 10, 1]}, "mean_frequency_cm-1": 314, "mean_frequency_by_element_cm-1": {"Ag": 97, "Si": 553, "O": 471}, "debye_temperature_of_the_mean_frequency_K": 602, "widest_gap_cm-1": 287, "branch_groups": [{"branches": 24, "range_cm-1": [0, 150], "kinetic_energy_percent": {"Ag": 91}}, {"branches": 8, "range_cm-1": [173, 325], "kinetic_energy_percent": {"O": 70, "Si": 17, "Ag": 13}}, {"branches": 4, "range_cm-1": [334, 361], "kinetic_energy_percent": {"O": 69, "Ag": 17, "Si": 14}}, {"branches": 4, "range_cm-1": [415, 484], "kinetic_energy_percent": {"O": 88}}, {"branches": 6, "range_cm-1": [493, 533], "kinetic_energy_percent": {"O": 80, "Si": 16}}, {"branches": 2, "range_cm-1": [820, 836], "kinetic_energy_percent": {"O": 99}}, {"branches": 6, "range_cm-1": [855, 920], "kinetic_energy_percent": {"O": 59, "Si": 41}}], "zero_point_energy_meV_per_atom": 58.4, "vibrational_free_energy_meV_per_atom": {"50 K": 57, "100 K": 53, "200 K": 34, "298 K": 8, "600 K": -111, "1000 K": -324}, "vibrational_entropy_J_per_K_mol_atoms": {"50 K": 5.6, "100 K": 12.5, "200 K": 22.4, "298 K": 29.7, "600 K": 44.8, "1000 K": 56.9}, "isochoric_heat_capacity_J_per_K_mol_atoms": {"50 K": 7.9, "100 K": 11.9, "200 K": 16.9, "298 K": 19.7, "600 K": 23.1, "1000 K": 24.2}, "isochoric_specific_heat_at_298_K_J_per_g_K": 0.338, "mean_on_site_force_constant_N_per_m": {"Ag": 108, "Si": 649, "O": 266}, "rms_displacement_along_one_axis_at_298_K_Å": {"Ag": 0.139, "Si": 0.104, "O": 0.123}, "rms_displacement_along_one_axis_at_0_K_Å": {"Ag": 0.048, "Si": 0.045, "O": 0.06}, "rms_displacement_by_axis_at_298_K_Å": {"Ag": {"c": 0.144, "perpendicular to c": 0.137}, "Si": {"c": 0.108, "perpendicular to c": 0.102}, "O": {"c": 0.126, "perpendicular to c": 0.122}}}, "structure": {"origin_choice": 2, "cell": {"a": 7.415, "c": 4.758}, "sites": [["Ag", "8g", 0.0733, 0.6389, 0.208], ["Si", "2a", 0.25, 0.25, 0.25], ["O", "8g", 0.0794, 0.1871, 0.0549]], "relaxed_in": "r²SCAN", "starting_structure": "a measured one from the Crystallography Open Database"}, "ground_state": {"method": "r²SCAN", "program": "dft", "energy_above_hull_meV_per_atom": 0, "magnetic_order": "none"}, "notes_on_the_results": {"notes": ["The zone's boundary is listed only where a wave doubles the cell. The softest mode there has 80% of its kinetic energy on Ag and 14% on O. O moves furthest."]}, "run_times": {"this_property": ["r²SCAN single point, 92 runs: from 14 s (18 atoms, 256 k-points) to 12 min (72 atoms, 64 k-points) on 16 vCPUs (Intel Xeon), summing to 5.0 h.", "r²SCAN DFPT permittivity and Born charges with their ground state (18 atoms, 90 k-points, further k-points of its own for the field's response): 2.4 min on 4 vCPUs (Intel Xeon 6975P-C).", "phonopy, phonon spectrum and thermal properties from given force constants (18 atoms): 6 s on 4 vCPUs (Intel Xeon).", "phonopy, phonon density of states from given force constants (18 atoms): 2 s on 4 vCPUs (Intel Xeon).", "phonopy, phonon dispersion from given force constants (18 atoms): 2 s on 4 vCPUs (Intel Xeon).", "Together these used 81 vCPU-hours."]}}